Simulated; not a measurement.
{"formula": "Ca6Ag3Zn", "space_group": "P2_1/m", "property": "plasma frequency and Fermi velocity", "method": {"name": "r²SCAN", "program": "The DFT code and BoltzTraP2 26.3.1", "known_error": "In our tests on 28 metals, its plasma frequencies missed the measured ones by 13% in the median and were mostly too high, most of all in the magnets Fe and FeSn, at 1.7 and 2.6 times the measured."}, "notes": ["BoltzTraP2 interpolated the bands from 5301 irreducible k-points. The sums over the Fermi surface are at 300 K, without spin–orbit coupling. The plasma frequency is Drude's, unscreened. All electrons are taken to have one mean free path λ, which isn't calculated. Correlations that make electrons heavier are left out."], "structure": {"cell": {"a": 11.284, "b": 4.284, "c": 13.521, "beta": 111.19}, "sites": [["Ca", "2e", 0.0189, 0.25, 0.3841], ["Ca", "2e", 0.0737, 0.25, 0.9043], ["Ca", "2e", 0.3998, 0.25, 0.5733], ["Ca", "2e", 0.6586, 0.25, 0.9], ["Ca", "2e", 0.6608, 0.25, 0.2053], ["Ca", "2e", 0.7491, 0.25, 0.6738], ["Ag", "2e", 0.1518, 0.25, 0.1574], ["Ag", "2e", 0.411, 0.25, 0.9698], ["Ag", "2e", 0.8035, 0.25, 0.4641], ["Zn", "2e", 0.4181, 0.25, 0.282]], "relaxed_in": "r²SCAN", "starting_structure": "a calculated one from the Alexandria database"}, "values": {"plasma_frequency_eV": 2.58, "rms_fermi_velocity_1e5_m_per_s": 3.42, "resistivity_times_mean_free_path_1e-16_ohm_m2": 28.1, "lowest_plasma_frequency_eV": 2.33, "highest_plasma_frequency_eV": 2.82, "resistivity_times_mean_free_path_along_best_axis_1e-16_ohm_m2": 23.8, "resistivity_times_mean_free_path_along_worst_axis_1e-16_ohm_m2": 34.3}, "ground_state": {"method": "r²SCAN", "program": "dft", "energy_above_hull_meV_per_atom": 72, "magnetic_order": "none"}, "notes_on_the_results": {"notes": ["The plasma frequency is 2.82 eV along b, 2.56 at 3° from the normal to the bc plane and 2.33 at 3° from c, with a root mean square of 2.58. On their own k-mesh, these sums have 0.66 states per eV and atom at the Fermi level.", "The resistivity times λ is 23.8 × 10⁻¹⁶ Ω m² along b, 28.1 at 6° from the normal to the bc plane and 34.3 at 6° from c, with a harmonic mean of 28.1."]}, "run_times": {"this_property": ["r²SCAN single point with band energies, 16 runs (20 atoms, 72 k-points): from 51 s (bands at 104 k-points) to 4.7 min (bands at 1,060 k-points) on 16 vCPUs (Intel Xeon), summing to 41 min.", "BoltzTraP2, band interpolation and Boltzmann transport, 5 runs (20 atoms): from 3 s (12 bands, 44 irreducible k-points) to 27 s (12 bands, 1,888 irreducible k-points) on 4 vCPUs (AMD EPYC), summing to 43 s.", "BoltzTraP2, band interpolation and Boltzmann transport (20 atoms, 12 bands, 5,301 irreducible k-points): 73 s on 32 vCPUs (Intel Xeon).", "Together these used 12 vCPU-hours."]}}